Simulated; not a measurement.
{"formula": "Cs2KTaTe4", "space_group": "I-42m", "property": "Bader charges", "method": {"name": "r²SCAN+rVV10, with Bader's analysis of the density", "program": "our DFT code", "known_error": "In our tests on over 100 crystals, our DFT code's and VASP's mean charges of an element differed by 0.01 e in the median, and by about 0.3 e at most, in perchlorates, where our DFT code's match a calculation with all the electrons."}, "notes": ["A Bader charge is not an oxidation state: in a salt it's usually smaller, and in an alloy it also counts how the atoms share the space.", "Our own script averages the atoms' charges, and gives any maximum of the density on a bond between two like atoms of a non-metal or metalloid to those atoms.", "The values leave out spin–orbit coupling.", "The remaining notes are on the crystal's structure and ground state.", "The gap in r²SCAN+rVV10 is typically 20 to 30% too narrow, by our tests.", "With spin–orbit coupling a gap in r²SCAN+rVV10 is usually too narrow, so it needn't be nearer the real one than the gap without."], "values": {"mean_charges_e": {"Cs": 0.77, "K": 0.81, "Ta": 1.48, "Te": -0.96}, "mean_basin_volumes_Å3": {"Cs": 40.2, "K": 24.9, "Ta": 19.1, "Te": 56.2}}, "structure": {"cell": {"a": 9.118, "c": 8.398}, "sites": [["Cs", "4c", 0, 0.5, 0], ["K", "2a", 0, 0, 0], ["Ta", "2b", 0, 0, 0.5], ["Te", "8i", 0.1657, 0.1657, 0.3189]], "relaxed_in": "r²SCAN+rVV10", "starting_structure": "a calculated one from the Open Quantum Materials Database"}, "ground_state": {"method": "r²SCAN+rVV10", "program": "our DFT code", "energy_above_hull_meV_per_atom": 46, "magnetic_order": "none"}, "run_times": {"this_property": ["Our DFT code, r²SCAN+rVV10 single point with Bader charges (8 atoms, 5×5×5 k-mesh): 25 s on 4 vCPUs (AMD EPYC)."]}}